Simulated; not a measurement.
{"formula": "La2SnGe", "space_group": "P2_1/m", "property": "relaxed structure and formation energy", "method": {"name": "r²SCAN", "program": "dft", "known_error": "On alloys and other crystals with few anions or none in our tests, it missed measured formation enthalpies by 0.05 eV per atom and volumes by 1.5% on average. Its competing phases and elements may have used any of our builds. Put on one zero, their energies agreed within 0.13 meV per atom in nine of ten, but about one magnetic run in fifty ended in another state."}, "notes": ["A learned potential took the relaxation's first steps, and DFT finished it. No distortion of lower symmetry was looked for, except any that an order of spins or orbitals brings, so the crystal may be unstable against one.", "The values with spin–orbit coupling rest on a further run, with no atom moved. All the others leave it out.", "The hull is built from a list of measured and predicted phases of these elements, in the same method. Most of those were relaxed by a learned potential and then loosely by DFT, which in a few left the potential's cell as it was.", "The states at the Fermi level are averaged over about 0.1 eV.", "A label such as La1 counts that element's sites, in the structure's order.", "The formation energy is relative to double hcp La, grey Sn and diamond Ge.", "Our list of phases has no other structure of this formula, so none was compared.", "r²SCAN puts grey tin, the reference for Sn, about 0.1 eV per atom too far below white tin, the metal (against the real difference in Mehl et al., arXiv:2010.07168). So a metal's formation energy can be about 0.1 eV too high for each Sn atom, as our fit to measured intermetallics also finds, with a wide scatter. That changes its energy above the hull only where elemental Sn is a competing phase."], "values": {"formation_energy_eV_per_atom": -0.908, "energy_above_hull_meV_per_atom": 23, "cohesive_energy_eV_per_atom": 4.66, "band_gap_eV": 0.0, "states_at_fermi_level_per_eV_per_atom": 0.72, "unenhanced_sommerfeld_coefficient_mJ_per_K2_per_mol_of_atoms": 1.7, "density_g_per_cm3": 6.56, "volume_Å3_per_atom": 29.7, "magnetic_order": "none", "formation_energy_with_spin_orbit_eV_per_atom": -0.91, "band_gap_with_spin_orbit_eV": 0.0, "states_at_fermi_level_with_spin_orbit_per_eV_per_atom": 0.72, "dimensions_of_bonding": 3, "is_polar": false, "nearest_neighbours_Å": {"Sn–Ge": 2.89, "La–Ge": 3.2}, "neighbours": {"La1": "3 Ge (2 at 3.20 and 1 at 3.57 Å), 4 Sn (1 at 3.32, 2 at 3.33 and 1 at 3.44 Å) and 2 La at 3.83 Å", "La2": "4 Ge (2 at 3.20, 1 at 3.22 and 1 at 3.60 Å), 3 Sn (2 at 3.32 and 1 at 3.45 Å) and 6 La (2 at 3.91, 2 at 4.03 and 2 at 4.13 Å)", "Sn": "2 Ge at 2.89 Å (95° apart) and 7 La at 3.32 to 3.45 Å", "Ge": "2 Sn at 2.89 Å (95° apart) and 7 La at 3.20 to 3.60 Å"}, "lowest_mixture_of_other_formulas": [{"formula": "LaGe", "space_group": "Cmcm", "share_of_atoms": 0.5, "formation_energy_eV_per_atom": -0.942, "structure_is_from": "the Materials Project"}, {"formula": "LaSn", "space_group": "Cmcm", "share_of_atoms": 0.5, "formation_energy_eV_per_atom": -0.919, "structure_is_from": "the Materials Project"}], "energy_above_that_mixture_meV_per_atom": 23}, "structure": {"cell": {"a": 6.323, "b": 4.269, "c": 9.212, "beta": 107.09}, "sites": [["La", "2e", 0.1951, 0.25, 0.4238], ["La", "2e", 0.7176, 0.25, 0.9382], ["Sn", "2e", 0.6274, 0.25, 0.2893], ["Ge", "2e", 0.1225, 0.25, 0.7932]], "relaxed_in": "r²SCAN", "before_relaxation": {"source": "a calculated one from the Alexandria database", "space_group": "P2_1/m", "cell": {"a": 6.32, "b": 4.273, "c": 9.21, "beta": 107.08}, "sites": [["La", "2e", 0.1944, 0.25, 0.4237], ["La", "2e", 0.7175, 0.25, 0.9386], ["Sn", "2e", 0.6266, 0.25, 0.2898], ["Ge", "2e", 0.1219, 0.25, 0.7936]]}}, "notes_on_the_results": {"notes": ["The relaxed crystal is itself among the listed phases, one from Alexandria.", "No lower state came from starting with parallel or opposed spins. The first, coarse run had moments, which died in the relaxation."]}, "run_times": {"relaxation_and_ground_state": ["The learned potential PET-MAD, first guess at the structure, which DFT may not use (8 atoms): 16 s on 4 vCPUs (AMD EPYC).", "r²SCAN single point, 9 runs (8 atoms): from 11 s (144 k-points, light settings) to 50 s (140 k-points, spin-polarised, light settings) on 4 vCPUs (AMD EPYC), summing to 4.0 min.", "r²SCAN single point, 3 runs: from 12 s (8 atoms, 378 k-points) to 20 s (16 atoms, 70 k-points, spin-polarised, light settings) on 16 vCPUs (AMD EPYC), summing to 51 s.", "r²SCAN relaxation, 2 runs (8 atoms, 168 k-points, spin-polarised): 52 s (8 steps) and 58 s (7 steps) on 16 vCPUs (AMD EPYC).", "r²SCAN single point with band energies (8 atoms, 200 k-points, bands at 272 k-points): 17 s on 16 vCPUs (AMD EPYC).", "r²SCAN single point with density of states (8 atoms, 80 k-points, 640-point k-mesh for the density of states): 10 s on 16 vCPUs (AMD EPYC).", "r²SCAN+SOC single point with density of states (8 atoms, 80 k-points, 640-point k-mesh for the density of states): 42 s on 16 vCPUs (AMD EPYC).", "Together these used 79 vCPU-minutes."]}}